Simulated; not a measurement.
{"fragment": "CHC", "formula": "C2H", "face": "θ-CuAl₂(101)", "about": "Part of a network of reactions for the thermal atomic layer deposition of CuAl2 on itself. The slab was cut from the crystal at rev-vdW-DF2's lattice (a = 6.044, c = 4.870 Å), and is 6.3 Å thick, with its lowest 42% of atoms held and Al and Cu outermost. In rev-vdW-DF2 its surface energy is 20% above that of the lowest face that was tried, (001), at chemical potentials midway between those of the film's equilibria with its two neighbouring solids. In rev-vdW-DF2's tests of this slab with Cl, CO and an adatom, a finer k-mesh than the energies' moved an energy of adsorption by up to 0.03 eV (2.5%), a wider cell (where the site was the same) by 0.01 eV (1.1%), and more held layers by 0.11 eV (10.4%), where the percentages are of those energies' mean size. By rev-vdW-DF2's static energies this ending would take up more Al even at the film's Al-poor limit, so a lone fragment here binds to a face that would probably be partly covered. The film is taken to be this form of the crystal, though it may grow in another, or be amorphous.", "method": "Plane-wave PAW DFT. rev-vdW-DF2 made the structures and vibrations, from starts that learned potentials proposed, and r²SCAN+rVV10, optB88-vdW and RPBE are single points on those structures. optB88-vdW is close kin to rev-vdW-DF2, so their agreement shows little, and RPBE has no dispersion, so it binds large fragments too weakly. A star marks what is adsorbed. Each fragment is alone in its cell on a clean face, where a film that grows is crowded and rough. Energies are electronic, with no zero-point energy unless they say so. The slab is Al48Cu24, with its lowest 30 atoms held, in a cell of 1.41 nm² by 22.5 Å, with a dipole correction. Its k-mesh is 2×2 shifted for structures and 3×3 shifted for energies, which are extrapolated from a Gaussian smearing of 0.2 eV. Each energy had a search for lower electronic states. rev-vdW-DF2's also tested for a magnet, and the other methods have spin only where it found one. Free molecules and solids were relaxed in rev-vdW-DF2 too, in cells and meshes of their own, and each method has one cutoff for them and the slab. Atoms count as bonded within 1.22 times the sum of their covalent radii plus 0.1 Å, and hollows of different stacking aren't told apart. Wavenumbers are with the slab held still, so by the reduced mass the stretch of a bond to one of its atoms is too low, by up to about half where that atom is much the lighter.", "search": "The learned potential PET-MAD relaxed 40 starts, which were made by docking it at random sites. It then tried 16 changes to the lowest. Another learned potential relaxed 96 more starts. DFT relaxed 5 of the proposed structures.", "known_errors": ["Against 9 binding energies of H, O and small molecules on Ru, Rh and Ir, derived from measurements, the mean absolute error was 0.33 eV (29% of the mean size) in rev-vdW-DF2, 0.49 (43%) in r²SCAN+rVV10, 0.33 (29%) in optB88-vdW and 0.29 (25%) in RPBE. In rev-vdW-DF2, all of them were too strong. RPBE's error is mostly that of NH₃ and two alkanes, which it binds too weakly or not at all. In rev-vdW-DF2, 7 differences between them of over 0.2 eV (0.61 on average) were 25% off, and 100% had the right sign. So rev-vdW-DF2 missed our pass mark (0.2 eV and 25%, with differences under 50% off and 85% right in sign). Trends between faces are barely tested. No measured case had a halogen, a precursor or a large ligand, or was on Mo or a compound.", "A random 75 early fragments were searched again, about three times as hard and from another seed. In rev-vdW-DF2 that found a state over 0.1 eV lower (3% of a mean formation energy) in 6 of them, by at most 0.8 eV. The larger ones among them had had about 50 to 65 starts on PET-MAD, where later ones have 112."], "formation_energy_eV": {"reaction": "2 CH4(g) → CHC* + 3.5 H2(g)", "rev-vdW-DF2": 3.43, "r²SCAN+rVV10": 3.63, "optB88-vdW": 3.37, "RPBE": 4.15, "range": "0.78 eV, 21% of their mean size (0.26 eV without RPBE)", "signs": "agree"}, "in_rev-vdW-DF2": {"bonded": "C to 3 Al; C to 2 Al and 1 Cu", "bonds_to_the_slab_Å": {"C1–Al(s)": [2.01, 2.04, 2.05], "C2–Al(s)": [2.05, 2.28], "C2–Cu(s)": [2.33]}, "own_bonds_Å": {"C1–C2": 1.42, "C2–H3": 1.1}, "bader_charge_e": -2.5, "bader_charges_e": {"C1": -1.67, "C2": -0.87, "H3": 0.05}, "work_function_eV": {"clean": 4.6, "with_it": 4.46}, "d_band_centre_of_the_bonded_atoms_when_clean_eV": -3.3, "largest_move_of_a_slab_atom_Å": 0.37, "wavenumbers_cm-1": "245 330 404 472 491 721 1059 1123 2964", "poses_and_their_eV_above_it_on_the_structures_mesh": [["C to 3 Al; C to 2 Al and 1 Cu", 0.0], ["C to 3 Al; C to 1 Al and 1 Cu", 0.16], ["C to 1 Al and 1 Cu; C to 1 Cu", 0.36], ["C to 1 Al and 1 Cu (×2)", 0.53]], "structure_Å": "C1 0.00 0.00 -0.01; C2 -1.10 -0.57 0.68; H3 -1.21 -0.39 1.76; Al(s) 0.69 -0.52 -1.86; Al(s) -1.47 1.31 -0.55; Al(s) 1.29 1.54 0.04; Cu(s) -3.21 -0.50 -0.29; Al(s) -1.61 -2.41 -0.06"}, "run_times": ["a search for a fragment's poses with the learned potential PET-MAD (75 atoms): 161 s on 16 vCPUs (AMD EPYC).", "relaxations with a learned potential, and not DFT (75 atoms): 12 s on one shared H100.", "rev-vdW-DF2 relaxation of a slab, 6 runs (72 to 75 atoms): 53 to 149 s each on 16 vCPUs (AMD EPYC, Intel Xeon).", "rev-vdW-DF2 single point on a slab, with a search for lower electronic states, 3 runs (72 to 75 atoms): 18 to 276 s each on 16 vCPUs (AMD EPYC, Intel Xeon).", "r²SCAN+rVV10 single point on a slab, with a search for lower electronic states, 2 runs (72 to 75 atoms): 112 to 152 s each on 16 vCPUs (AMD EPYC, Intel Xeon).", "optB88-vdW single point on a slab, with a search for lower electronic states, 2 runs (72 to 75 atoms): 28 to 48 s each on 16 vCPUs (AMD EPYC).", "RPBE single point on a slab, with a search for lower electronic states, 2 runs (72 to 75 atoms): 21 to 36 s each on 16 vCPUs (AMD EPYC).", "rev-vdW-DF2 force constants of an adsorbate by finite differences in the DFT code (75 atoms): 313 s on 16 vCPUs (AMD EPYC)."]}